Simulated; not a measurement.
{"material": "amorphous SiO₂/largely crystalline HfO₂ with an oxide layer of 75% Y and 25% P", "family": "dipole layers between amorphous silica and largely crystalline hafnia", "design": {"dopant": "P", "codopant": "Y", "share": 75}, "added_cations_1e14_per_cm2": {"P": 1.81, "Y": 5.44}, "method": "Learned potentials made this structure. NEP89 quenched the two films, and PET-MAD relaxed them, and then, with every mass set to 25 u, melted the middle of the stack at 5000 K, held it at 3200 K for 4.5 ps, cooled it to 1400 K in 9 ps and then to 100 K, and relaxed it. r²SCAN at 500 eV (PAW, Γ point, dipole correction) then relaxed it for up to 12 steps, towards 0.12 eV/Å. Atoms tagged 0 stayed where the potentials put them, and those tagged 2 moved as one body. The undoped stacks' and crystalline oxides' values were calculated beforehand in the DFT code, with the same PAW files. A threshold shift is the vacuum step of a blank, which is the same stack with a layer of HfO₂, less this stack's. In trials with P alone, no chain of bonds joined the silica to the hafnia in 3 of 16 cells. The shift of such a cell is that of two separate faces with the oxide between them, and not of a bonded gate stack.", "check_against_measurements": "This method missed its check: for six elements, differences between mean shifts were 0.32 V off, where 0.25 was allowed and predicting no change gives 0.44. That supports a large change's direction, and not its size. The other quantities are unchecked. No measured shift was compared for P. Measured with Y alone, in other stacks: −0.14 V for 0.1 nm of its oxide, and −0.22 V for 0.7 nm (Zheng et al., IEEE Transactions on Electron Devices, 2022).", "limits": "There is no silicon channel, gate metal or fixed charge, and the layer was put at the interface by hand. The potentials have no explicit long-range electrostatics. PET-MAD's energies favour large dipoles more than r²SCAN's do, so it probably exaggerates differences between layers. The slab's free faces can set its gap. The melt's height is fixed by an assumed volume for each oxide, which the added thickness mostly repeats.", "note": "This is one small glass. Its step scatters from glass to glass by 0.6 to 1.2 V, depending on the layer, so only the mean of many is a prediction. A state's shares are as the DFT code divides it among the atoms, and another division would give other shares.", "zero_of_the_shifts": "The blank only adds HfO₂ to HfO₂, which should shift nothing, yet its vacuum step lies 0.26 ± 0.05 V from that of the stack with no layer, for an unknown cause. So the zero of these shifts is unsure by about that much, and those from the blank were mostly more negative than the measured ones.", "threshold_shift_of_all_cells_V": {"mean": -0.339, "standard_error": 0.076, "cells": 128, "mean_from_the_stack_with_no_layer": -0.074}, "r2SCAN": {"vacuum_step_hafnia_less_silica_eV": 0.318, "slab_gap_eV": 3.934, "highest_filled_state_shares": {"O": 0.95, "Si": 0.0, "Hf": 0.04, "Y": 0.01, "P": 0.0}, "lowest_empty_state_shares": {"O": 0.69, "Si": 0.28, "Hf": 0.0, "Y": 0.03, "P": 0.0}, "threshold_shift_V": -1.843, "largest_force_left_eV_per_angstrom": 0.098, "dopants": {"P": {"effective_coordination_number": 3.94, "oxygen_bond_angstrom": 1.544, "share_of_its_oxygens_on_Si": 0.12, "share_of_its_oxygens_on_Hf": 0.5}, "Y": {"effective_coordination_number": 5.12, "oxygen_bond_angstrom": 2.242, "share_of_its_oxygens_on_Si": 0.31, "share_of_its_oxygens_on_Hf": 0.59}}, "Si_O_Si_bridges": 44, "oxygens_on_one_Si": 8, "O_O_bonds": 0}, "structure_from_the_learned_potentials": {"cell_angstrom": [10.5, 10.5, 29.0], "elements": "O Si Si O O O Si O O O O Si O Si Si O Si Si O O O Si Si O O O O O O O O O Si O O O Si Si O O O Si O O O O Si O Si O Si O O O O Si O O Si Si O O Si Si O O Si O Si O O O Hf O O Hf O O Hf O O O Hf Hf Hf O O Hf O O Hf O O Hf O O O Hf O O O O O O Hf Hf O O O O O O O O O O O Hf Hf O O O O O O Hf Hf O O Hf O O Hf Hf Hf O O O O Hf O Hf Hf Hf O Y P O O O O O Y O O Y O O Y O O O O Y P Y", "tags": "1101111001111010111110111011011110010100000000110000011001111100100100001221221122211221221112221111111221112112122212211121221222112222211112211111111111111111111111", "positions_angstrom": [[1.511, 2.572, 9.486], [1.396, 7.87, 9.155], [0.545, 3.571, 8.65], [0.46, 2.63, 11.915], [10.257, 4.38, 9.813], [8.175, 2.694, 11.706], [4.615, 1.805, 11.6], [4.433, 6.752, 5.063], [5.133, 9.379, 5.559], [8.408, 9.075, 10.185], [4.818, 5.486, 9.34], [9.997, 5.945, 10.064], [0.667, 1.482, 15.478], [8.955, 9.348, 6.699], [5.733, 10.061, 13.382], [5.259, 4.156, 5.119], [6.512, 6.426, 12.84], [6.967, 8.771, 10.92], [2.156, 7.296, 12.564], [4.915, 1.076, 10.199], [7.139, 4.992, 12.349], [8.358, 6.497, 7.953], [0.667, 7.78, 12.069], [5.442, 3.191, 11.637], [2.398, 4.382, 11.204], [4.256, 7.725, 7.5], [8.534, 6.38, 9.562], [10.389, 6.416, 11.524], [6.817, 6.023, 7.876], [4.431, 9.16, 13.53], [6.597, 7.296, 11.411], [5.009, 1.043, 12.988], [5.883, 0.213, 9.246], [9.848, 2.943, 7.675], [9.446, 10.3, 7.913], [2.052, 9.637, 15.079], [4.066, 5.213, 5.497], [1.821, 2.916, 11.083], [5.896, 3.523, 7.529], [5.955, 1.586, 5.604], [10.474, 4.151, 5.386], [6.244, 3.152, 5.983], [1.408, 8.662, 7.736], [2.59, 8.597, 5.496], [10.284, 9.016, 5.774], [8.441, 7.936, 7.273], [6.975, 3.734, 11.387], [9.653, 0.823, 10.598], [6.064, 0.06, 6.217], [7.864, 3.404, 5.796], [1.165, 8.214, 6.203], [2.559, 4.74, 5.049], [1.379, 4.453, 7.552], [7.396, 0.807, 9.294], [2.985, 1.915, 11.733], [1.242, 4.994, 6.001], [0.971, 6.608, 6.032], [2.789, 6.931, 9.37], [9.547, 1.848, 11.882], [8.807, 0.003, 9.463], [5.858, 9.182, 9.789], [6.984, 4.096, 9.799], [9.262, 3.897, 6.461], [3.867, 6.323, 8.29], [1.072, 8.572, 10.572], [5.434, 0.229, 7.717], [4.122, 8.143, 5.902], [0.337, 6.703, 8.894], [6.134, 4.733, 8.59], [9.126, 5.378, 7.103], [7.634, 10.082, 6.06], [3.843, 5.244, 7.096], [0.926, 10.008, 16.586], [5.622, 7.697, 22.134], [5.621, 10.42, 21.941], [0.364, 2.78, 17.627], [9.122, 7.696, 22.133], [7.374, 5.21, 23.896], [0.437, 7.455, 18.454], [5.909, 0.767, 18.045], [9.124, 10.42, 21.941], [0.371, 2.769, 23.946], [9.122, 3.917, 23.522], [8.976, 5.103, 19.788], [5.658, 10.294, 19.849], [3.871, 5.211, 23.896], [9.12, 2.446, 22.133], [5.59, 9.78, 16.522], [3.871, 8.019, 23.948], [7.371, 2.769, 23.951], [9.201, 0.013, 19.834], [1.036, 3.553, 19.289], [9.05, 6.612, 18.338], [9.123, 9.166, 23.524], [0.372, 8.018, 23.947], [0.373, 10.461, 23.898], [5.528, 8.863, 18.455], [2.239, 4.982, 19.864], [2.061, 8.923, 18.04], [0.154, 9.06, 19.627], [7.362, 6.361, 20.27], [3.692, 9.049, 20.008], [0.44, 0.992, 20.407], [0.371, 5.211, 23.896], [2.122, 3.916, 23.522], [7.228, 7.601, 18.486], [2.152, 6.347, 18.325], [1.76, 0.989, 17.973], [7.372, 10.459, 23.898], [3.894, 1.034, 20.078], [7.382, 3.862, 20.003], [9.124, 5.17, 21.938], [3.9, 6.353, 20.276], [2.123, 10.419, 21.941], [5.622, 5.171, 21.94], [5.622, 2.446, 22.135], [7.375, 1.106, 20.265], [5.622, 3.917, 23.523], [7.371, 6.582, 22.422], [4.259, 8.254, 16.454], [8.771, 2.308, 15.655], [7.643, 9.143, 19.707], [2.122, 2.445, 22.133], [5.717, 3.581, 18.049], [3.872, 2.77, 23.948], [3.872, 1.33, 22.424], [5.595, 4.852, 19.687], [7.372, 8.018, 23.95], [2.121, 5.17, 21.939], [2.122, 9.166, 23.523], [9.242, 3.847, 18.197], [3.838, 3.804, 19.78], [0.371, 6.581, 22.421], [5.623, 9.167, 23.524], [0.37, 1.33, 22.423], [2.122, 7.697, 22.131], [3.872, 10.46, 23.899], [9.485, 1.109, 18.149], [5.569, 6.37, 18.313], [2.069, 10.33, 19.73], [0.342, 6.173, 20.24], [7.371, 1.331, 22.424], [3.871, 6.582, 22.422], [3.831, 7.646, 18.543], [9.489, 10.359, 15.481], [3.57, 6.038, 11.494], [9.657, 1.314, 14.996], [10.422, 8.241, 16.64], [9.519, 1.227, 13.419], [0.594, 4.14, 16.015], [2.582, 3.267, 14.558], [7.364, 7.072, 13.986], [3.245, 7.658, 14.62], [2.565, 5.647, 15.392], [10.267, 8.462, 13.166], [8.742, 8.372, 14.944], [4.911, 6.279, 13.139], [6.796, 9.804, 12.162], [2.968, 1.097, 14.436], [6.6, 10.097, 14.732], [7.365, 8.534, 16.71], [2.651, 3.589, 17.023], [4.231, 0.8, 16.068], [4.03, 2.239, 18.054], [2.112, 4.219, 15.684], [7.534, 2.451, 18.282]]}, "structure_after_r2SCAN": {"cell_angstrom": [10.5, 10.5, 29.0], "elements": "O Si Si O O O Si O O O O Si O Si Si O Si Si O O O Si Si O O O O O O O O O Si O O O Si Si O O O Si O O O O Si O Si O Si O O O O Si O O Si Si O O Si Si O O Si O Si O O O Hf O O Hf O O Hf O O O Hf Hf Hf O O Hf O O Hf O O Hf O O O Hf O O O O O O Hf Hf O O O O O O O O O O O Hf Hf O O O O O O Hf Hf O O Hf O O Hf Hf Hf O O O O Hf O Hf Hf Hf O Y P O O O O O Y O O Y O O Y O O O O Y P Y", "tags": "1101111001111010111110111011011110010100000000110000011001111100100100001221221122211221221112221111111221112112122212211121221222112222211112211111111111111111111111", "positions_angstrom": [[1.509, 2.545, 9.447], [1.442, 7.862, 9.137], [0.545, 3.571, 8.65], [0.484, 2.648, 11.863], [10.272, 4.392, 9.809], [8.191, 2.658, 11.643], [4.659, 1.865, 11.51], [4.433, 6.752, 5.063], [5.133, 9.379, 5.559], [8.475, 9.037, 10.089], [4.827, 5.475, 9.328], [10.041, 5.963, 10.056], [0.791, 1.545, 15.266], [8.955, 9.348, 6.699], [5.92, 10.14, 13.218], [5.259, 4.156, 5.119], [6.654, 6.445, 12.775], [7.034, 8.756, 10.822], [2.33, 7.289, 12.433], [4.956, 1.114, 10.128], [7.255, 4.997, 12.279], [8.358, 6.497, 7.953], [0.846, 7.805, 11.982], [5.452, 3.28, 11.546], [2.412, 4.382, 11.081], [4.256, 7.725, 7.5], [8.571, 6.38, 9.556], [10.486, 6.466, 11.49], [6.817, 6.023, 7.876], [4.676, 9.168, 13.347], [6.648, 7.298, 11.335], [5.135, 1.099, 12.86], [5.922, 0.208, 9.227], [9.848, 2.943, 7.675], [9.446, 10.3, 7.913], [2.285, 9.751, 14.897], [4.066, 5.213, 5.497], [1.847, 2.91, 11.034], [5.896, 3.523, 7.529], [5.955, 1.586, 5.604], [10.474, 4.151, 5.386], [6.244, 3.152, 5.983], [1.408, 8.662, 7.736], [2.59, 8.597, 5.496], [10.284, 9.016, 5.774], [8.441, 7.936, 7.273], [7.032, 3.741, 11.336], [9.705, 0.821, 10.54], [6.064, 0.06, 6.217], [7.864, 3.404, 5.796], [1.165, 8.214, 6.203], [2.559, 4.74, 5.049], [1.379, 4.453, 7.552], [7.43, 0.798, 9.269], [3.034, 1.921, 11.65], [1.242, 4.994, 6.001], [0.971, 6.608, 6.032], [2.809, 6.911, 9.371], [9.586, 1.84, 11.817], [8.839, -0.001, 9.442], [5.9, 9.163, 9.714], [7.04, 4.095, 9.75], [9.262, 3.897, 6.461], [3.867, 6.323, 8.29], [1.159, 8.622, 10.517], [5.434, 0.229, 7.717], [4.122, 8.143, 5.902], [0.37, 6.709, 8.876], [6.134, 4.733, 8.59], [9.126, 5.378, 7.103], [7.634, 10.082, 6.06], [3.843, 5.244, 7.096], [1.155, 10.055, 16.427], [6.052, 7.709, 21.812], [6.051, 10.432, 21.619], [0.801, 2.789, 17.343], [9.552, 7.708, 21.811], [7.804, 5.222, 23.573], [0.846, 7.437, 18.16], [6.332, 0.804, 17.727], [9.554, 10.432, 21.619], [0.801, 2.781, 23.623], [9.552, 3.929, 23.2], [9.379, 5.112, 19.473], [6.12, 10.352, 19.546], [4.301, 5.223, 23.574], [9.55, 2.458, 21.811], [5.942, 9.817, 16.285], [4.301, 8.031, 23.626], [7.801, 2.781, 23.629], [9.615, 0.049, 19.528], [1.512, 3.559, 18.977], [9.437, 6.624, 18.029], [9.553, 9.178, 23.202], [0.802, 8.03, 23.625], [0.802, 10.473, 23.576], [5.913, 8.89, 18.214], [2.669, 5.007, 19.564], [2.424, 8.932, 17.755], [0.506, 9.081, 19.257], [7.767, 6.375, 19.959], [4.046, 9.039, 19.737], [0.862, 1.01, 20.08], [0.801, 5.223, 23.574], [2.552, 3.928, 23.2], [7.618, 7.622, 18.218], [2.575, 6.343, 18.0], [2.168, 1.004, 17.655], [7.802, 10.471, 23.576], [4.318, 1.044, 19.732], [7.789, 3.884, 19.637], [9.553, 5.182, 21.616], [4.328, 6.357, 19.963], [2.552, 10.431, 21.619], [6.052, 5.183, 21.618], [6.052, 2.458, 21.813], [7.807, 1.146, 19.924], [6.052, 3.929, 23.2], [7.801, 6.594, 22.1], [4.608, 8.294, 16.214], [8.834, 2.231, 15.508], [8.051, 9.182, 19.406], [2.552, 2.457, 21.811], [6.125, 3.616, 17.686], [4.302, 2.782, 23.626], [4.301, 1.342, 22.102], [6.013, 4.871, 19.348], [7.802, 8.03, 23.628], [2.551, 5.182, 21.617], [2.552, 9.178, 23.201], [9.685, 3.842, 17.909], [4.261, 3.827, 19.423], [0.801, 6.593, 22.099], [6.053, 9.179, 23.202], [0.8, 1.342, 22.101], [2.551, 7.709, 21.809], [4.302, 10.472, 23.577], [9.956, 1.083, 17.8], [5.977, 6.401, 17.994], [2.5, 10.353, 19.427], [0.764, 6.183, 19.914], [7.801, 1.343, 22.102], [4.301, 6.594, 22.1], [4.22, 7.674, 18.273], [9.704, 10.317, 15.351], [3.714, 5.912, 11.522], [9.776, 1.271, 14.87], [10.825, 8.185, 16.339], [9.569, 1.168, 13.308], [0.877, 4.22, 15.744], [2.72, 3.369, 14.1], [7.606, 7.114, 13.819], [3.455, 7.756, 14.487], [2.856, 5.672, 15.099], [10.513, 8.56, 13.07], [9.105, 8.272, 14.79], [5.075, 6.281, 13.132], [6.937, 9.89, 11.97], [3.172, 1.188, 14.328], [6.853, 10.229, 14.505], [7.702, 8.572, 16.448], [2.97, 3.465, 16.552], [4.564, 0.832, 15.828], [4.442, 2.269, 17.735], [2.364, 4.252, 15.318], [7.944, 2.483, 17.864]]}, "run_times": ["melt and quench of 2 cells with the learned potential PET-MAD, 64 runs (166 atoms): 2,109 to 5,119 s each on 4 vCPUs (AMD EPYC, Intel Xeon).", "r²SCAN relaxation, 128 runs (166 atoms): 110 to 1,414 s each on 16 vCPUs (AMD EPYC, Intel Xeon).", "HSE06 single point, 4 runs (166 atoms): 738 to 1,141 s each on 16 vCPUs (Intel Xeon)."]}